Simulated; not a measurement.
{"fragment": "Al(hfac)(CH3)", "formula": "AlC6H4O2F6", "abbreviations": {"hfac": "hexafluoroacetylacetonate, C5HO2F6"}, "face": "Ru(0001)", "about": "Part of a network of reactions for the thermal atomic layer deposition of Ru on itself. The slab was cut from the crystal at rev-vdW-DF2's lattice (a = 2.711, c = 4.276 Å), and is 6.4 Å thick, with its lowest 50% of atoms held. In rev-vdW-DF2's tests of this slab with Cl, CO and an adatom, a finer k-mesh than the energies' moved an energy of adsorption by up to 0.01 eV (0.5%), a wider cell (where the site was the same) by 0.01 eV (0.6%), and more held layers by 0.07 eV (3.3%), where the percentages are of those energies' mean size.", "method": "Plane-wave PAW DFT. rev-vdW-DF2 made the structures and vibrations, from starts that learned potentials proposed, and r²SCAN+rVV10, optB88-vdW and RPBE are single points on those structures. optB88-vdW is close kin to rev-vdW-DF2, so their agreement shows little, and RPBE has no dispersion, so it binds large fragments too weakly. A star marks what is adsorbed. Each fragment is alone in its cell on a clean face, where a film that grows is crowded and rough. Energies are electronic, with no zero-point energy unless they say so. The slab is Ru100, with its lowest 50 atoms held, in a cell of 1.59 nm² by 25 Å, with a dipole correction. Its k-mesh is 2×2 shifted for structures and 3×3 shifted for energies, which are extrapolated from a Gaussian smearing of 0.2 eV. Each energy had a search for lower electronic states. rev-vdW-DF2's also tested for a magnet, and the other methods have spin only where it found one. Free molecules and solids were relaxed in rev-vdW-DF2 too, in cells and meshes of their own, and each method has one cutoff for them and the slab. Atoms count as bonded within 1.22 times the sum of their covalent radii plus 0.1 Å, and hollows of different stacking aren't told apart. Wavenumbers are with the slab held still, so by the reduced mass the stretch of a bond to one of its atoms is too low, by up to about half where that atom is much the lighter.", "search": "The learned potential PET-MAD relaxed 112 starts, which were made by docking it at random sites. It then tried 96 changes to the lowest. Another learned potential relaxed 144 more starts. DFT relaxed 2 of the proposed structures.", "known_errors": ["Against 9 binding energies of H, O and small molecules on Ru, Rh and Ir, derived from measurements, the mean absolute error was 0.33 eV (29% of the mean size) in rev-vdW-DF2, 0.49 (43%) in r²SCAN+rVV10, 0.33 (29%) in optB88-vdW and 0.29 (25%) in RPBE. In rev-vdW-DF2, all of them were too strong. RPBE's error is mostly that of NH₃ and two alkanes, which it binds too weakly or not at all. In rev-vdW-DF2, 7 differences between them of over 0.2 eV (0.61 on average) were 25% off, and 100% had the right sign. So rev-vdW-DF2 missed our pass mark (0.2 eV and 25%, with differences under 50% off and 85% right in sign). Trends between faces are barely tested. No measured case had a halogen, a precursor or a large ligand, or was on Mo or a compound.", "In all 26 whole reactions that were checked against tabulated enthalpies (of metal halides, carbonyls and RuO₄), all four methods put the way from the gaseous precursor to the film too far uphill, by a mean 1.6 to 1.9 eV a molecule (47% to 57% of the mean size). Their spread doesn't show this error, and how it's shared among the steps is unknown.", "A random 75 early fragments were searched again, about three times as hard and from another seed. In rev-vdW-DF2 that found a state over 0.1 eV lower (3% of a mean formation energy) in 6 of them, by at most 0.8 eV. The larger ones among them had had about 50 to 65 starts on PET-MAD, where later ones have 112."], "first_starts_that_became_something_else_on_PET-MAD": {"Al(CF2C(O)CHC(CF3)O)(CH3)F*": 9, "Al(hfac)* + CH3*": 3, "AlH(CF3C(O)CC(CF3)O)(CH3)*": 2, "Al(CF3C(O)CC(CF3)O)(CH3)* + H*": 1, "others": 1}, "formation_energy_eV": {"reaction": "Al(solid) + 6 CH4(g) + 2 H2O(g) + 6 HF(g) → Al(hfac)(CH3)* + 15 H2(g)", "rev-vdW-DF2": 5.57, "r²SCAN+rVV10": 5.74, "optB88-vdW": 5.12, "RPBE": 9.78, "range": "4.66 eV, 71% of their mean size (0.62 eV without RPBE)", "signs": "agree"}, "in_rev-vdW-DF2": {"bonded": "Al to 3 Ru; O to 1 Ru (×2); C to 1 Ru (×3)", "bonds_to_the_slab_Å": {"Al1–Ru(s)": [2.69, 2.72, 2.91], "O6–Ru(s)": [2.12], "C7–Ru(s)": [2.2], "C8–Ru(s)": [2.22], "C10–Ru(s)": [2.17], "O11–Ru(s)": [2.23]}, "own_bonds_Å": {"Al1–C2": 1.95, "Al1–O6": 1.86, "O6–C7": 1.42, "C7–C8": 1.47, "C8–C10": 1.45, "Al1–O11": 1.84, "C10–O11": 1.4, "C10–C12": 1.52, "C12–F13": 1.35, "C12–F14": 1.35, "C12–F15": 1.38, "C7–C16": 1.52, "C16–F17": 1.35, "C16–F18": 1.36, "C16–F19": 1.35}, "bader_charge_e": -0.44, "bader_charges_e": {"Al1": 2.23, "C2": -0.71, "O6": -1.21, "C7": 0.38, "C8": -0.12, "C10": 0.43, "O11": -1.22, "C12": 1.71, "F13": -0.64, "F14": -0.61, "F15": -0.63, "C16": 1.73, "F17": -0.64, "F18": -0.62, "F19": -0.64}, "work_function_eV": {"clean": 5.29, "with_it": 5.32}, "d_band_centre_of_the_bonded_atoms_when_clean_eV": -1.46, "largest_move_of_a_slab_atom_Å": 0.14, "wavenumbers_cm-1": "51 58 59 63 73 78 83 85 95 113 139 191 196 212 219 272 280 291 343 349 381 409 420 483 494 507 519 571 593 614 638 648 657 665 679 738 772 784 877 940 963 1030 1048 1090 1094 1138 1161 1176 1215 1222 1382 1389 1399 2935 3016 3028 3051", "poses_and_their_eV_above_it_on_the_structures_mesh": [["Al to 3 Ru; O to 1 Ru (×2); C to 1 Ru (×3)", 0.0], ["Al to 3 Ru; O to 1 Ru (×2); C to 1 Ru (×3)", 0.45]], "structure_Å": "Al1 0.00 0.00 2.26; C2 -0.04 1.03 3.91; H3 0.78 1.76 3.94; H4 -0.99 1.58 4.01; H5 0.06 0.35 4.77; O6 1.51 -1.06 2.02; C7 1.76 -2.46 2.07; C8 0.52 -3.26 2.15; H9 0.65 -4.25 2.59; C10 -0.83 -2.75 2.15; O11 -1.19 -1.41 2.18; C12 -1.83 -3.53 2.99; F13 -1.63 -4.87 2.96; F14 -1.78 -3.14 4.28; F15 -3.12 -3.30 2.57; C16 2.74 -2.71 3.21; F17 3.04 -4.03 3.32; F18 2.21 -2.32 4.40; F19 3.90 -2.03 3.05; Ru(s) -1.67 -0.91 0.05; Ru(s) 1.14 -0.85 -0.06; Ru(s) -0.30 1.49 0.03; Ru(s) 2.39 -3.18 0.09; Ru(s) -0.35 -3.30 0.11"}, "run_times": ["a search for a fragment's poses with the learned potential PET-MAD (119 atoms): 867 s on 16 vCPUs (AMD EPYC).", "relaxations with a learned potential, and not DFT (119 atoms): 36 s on one shared H100.", "rev-vdW-DF2 relaxation of a slab, 3 runs (100 to 119 atoms): 82 to 838 s each on 16 vCPUs (AMD EPYC, Intel Xeon).", "rev-vdW-DF2 single point on a slab, with a search for lower electronic states, 3 runs (100 to 119 atoms): 47 to 1,641 s each on 16 vCPUs (AMD EPYC).", "r²SCAN+rVV10 single point on a slab, with a search for lower electronic states, 2 runs (100 to 119 atoms): 266 to 439 s each on 16 vCPUs (AMD EPYC).", "optB88-vdW single point on a slab, with a search for lower electronic states, 2 runs (100 to 119 atoms): 78 to 114 s each on 16 vCPUs (AMD EPYC).", "RPBE single point on a slab, with a search for lower electronic states, 2 runs (100 to 119 atoms): 54 to 104 s each on 16 vCPUs (AMD EPYC).", "rev-vdW-DF2 force constants of an adsorbate by finite differences in the DFT code, 4 runs (119 atoms): 936 to 2,275 s each on 16 vCPUs (AMD EPYC, Intel Xeon)."]}